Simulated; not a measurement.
{"formula": "C18H26N4NiO4", "space_group": "P-1", "property": "orbital make-up of the electronic states", "method": {"name": "r²SCAN+rVV10, with Löwdin's projections of the states", "program": "our DFT code", "known_error": "In our tests on 61 crystals, our DFT code and VASP agreed within 0.05 eV on a centre and 1 point on a share nine times in ten, but another choice of orbitals often changes a share by 10 to 60% of itself, and typically moves a centre by 0.1 eV, or by 0.3 for an early metal's d and 0.7 for a metal's p."}, "notes": ["Our DFT code projects the states on free atoms' orbitals, made orthogonal by Löwdin's method, and our own script averages over energy, so counts and shares are approximate.", "A shell's centre is the mean energy of the middle 80% of its filled states, over all its element's atoms, and its marks are the means around their 10% and 90% points. Its count includes its share of the bonds, so a formally empty shell has one too.", "What a shell has below the lowest energy that is counted, as in the 2s bands of N, O and F, is left out, so its count can be short.", "Energies are from the valence-band top, and states are counted down to −12 eV. A shell may have gaps between its marks, so its centre is a mean and needn't be a level. Weight in a distant band can pull a mark far out, and the centre too.", "The shares of the highest filled and the lowest empty state are means over any states that are degenerate with them. Those within 0.3 eV can differ, since a flatter band nearby can outweigh that state.", "The rest of the states lies in shells that aren't named, such as most elements' outer s, or in no orbital, as between the atoms. Most metals' empty p shells aren't projected on, so their neighbours' counts and shares take in part of that weight.", "The remaining notes are on the crystal's structure and ground state.", "Without a U, the gap in r²SCAN+rVV10 of a compound with moments on an open d shell can be several times too narrow.", "r²SCAN+rVV10 can choose the wrong magnetic order, or give one to a crystal that really has none."], "caution": "The crystal's structure or ground state is in some doubt; see the notes after the results.", "values": {"filled_shells": {"N 2p": {"electrons_per_atom": 3.3, "centre_eV": -5.11, "lower_mark_eV": -9.4, "upper_mark_eV": -0.7}, "H 1s": {"electrons_per_atom": 0.7, "centre_eV": -6.11, "lower_mark_eV": -9.6, "upper_mark_eV": -3.8}, "Ni 3d": {"electrons_per_atom": 8.3, "centre_eV": -1.58, "lower_mark_eV": -4.3, "upper_mark_eV": -0.4}, "C 2p": {"electrons_per_atom": 2.8, "centre_eV": -5.86, "lower_mark_eV": -9.3, "upper_mark_eV": -2.6}, "O 2p": {"electrons_per_atom": 4.7, "centre_eV": -4.11, "lower_mark_eV": -7.7, "upper_mark_eV": -1.6}}, "shares_within_0.3_eV_of_the_valence_band_top_percent": {"Ni 3d": 40, "O 2p": 22, "N 2p": 21, "C 2p": 7, "H 1s": 2, "the rest": 8}, "shares_within_0.3_eV_of_the_conduction_band_bottom_percent": {"Ni 3d": 81, "O 2p": 14, "C 2p": 1, "H 1s": 1, "the rest": 3}, "shares_of_the_highest_filled_state_percent": {"Ni 3d": 39, "O 2p": 23, "N 2p": 21, "C 2p": 7, "H 1s": 2, "the rest": 8}, "shares_of_the_lowest_empty_state_percent": {"Ni 3d": 82, "O 2p": 13, "C 2p": 1, "H 1s": 1, "the rest": 3}, "other_spins_edge_below_the_valence_band_top_eV": 0.29, "other_spins_edge_above_the_conduction_band_bottom_eV": 0.33, "top_and_bottom_have_opposite_spins": true}, "structure": {"cell": {"a": 8.064, "b": 7.461, "c": 7.751, "alpha": 92.43, "beta": 99.64, "gamma": 90.62}, "sites": [["N", "2i", 0.1785, 0.8472, 0.9039], ["N", "2i", 0.452, 0.4659, 0.277], ["H", "2i", -0.0452, 0.8415, 0.519], ["H", "2i", 0.0541, 0.6079, 0.9245], ["H", "2i", 0.0117, 0.3735, 0.5718], ["H", "2i", 0.1623, 0.7694, 0.5263], ["H", "2i", 0.2593, 0.4153, 0.8233], ["H", "2i", 0.2242, 0.3406, 0.1521], ["H", "2i", 0.2115, 0.4853, 0.3374], ["H", "2i", 0.2982, 0.2699, 0.3648], ["H", "2i", 0.3282, 0.0657, 0.8765], ["H", "2i", 0.4044, 0.2985, 0.6505], ["H", "2i", 0.3815, 0.7143, 0.3698], ["H", "2i", 0.4457, 0.1039, 0.2241], ["H", "2i", 0.5599, 0.2813, 0.8403], ["Ni", "1a", 0, 0, 0], ["C", "2i", 0.0374, 0.7638, 0.4466], ["C", "2i", 0.0374, 0.8462, 0.2737], ["C", "2i", 0.1651, 0.6672, 0.8867], ["C", "2i", 0.2829, 0.5584, 0.8286], ["C", "2i", 0.2881, 0.3858, 0.2829], ["C", "2i", 0.3183, 0.9209, 0.8613], ["C", "2i", 0.4295, 0.6353, 0.783], ["C", "2i", 0.4448, 0.8245, 0.8035], ["C", "2i", 0.5317, 0.3399, 0.7116], ["O", "2i", 0.0659, 0.2126, 0.8596], ["O", "2i", 0.1334, 0.9783, 0.261]], "relaxed_in": "r²SCAN+rVV10", "starting_structure": "a measured one from the Crystallography Open Database"}, "ground_state": {"method": "r²SCAN+rVV10", "program": "our DFT code", "energy_above_hull_meV_per_atom": 142, "magnetic_order": "ferromagnetic", "kind_of_order_is_decided_in_this_method": false}, "notes_on_the_results": {"notes": ["The remaining notes are on the crystal's structure and ground state.", "The crystal's relaxation moved far from the starting structure.", "Its volume ends 8% smaller and its cell's c ends 6% shorter than in the measured structure from which it began. The calculation leaves out thermal and zero-point expansion.", "The magnetic order is undecided, since the lowest states are too close to rank with confidence. The spins lie 7.5 Å or more apart and hardly couple, so they would be paramagnetic at all but the lowest temperatures."]}, "run_times": {"this_property": ["Our DFT code, r²SCAN+rVV10 single point with density of states (53 atoms, 4×4×4 k-mesh, 448-point k-mesh for the density of states, spin-polarised): 2.7 min on 16 vCPUs (AMD EPYC)."]}}